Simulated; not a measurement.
{"formula": "Ba3CaO4", "space_group": "Amm2", "property": "orbital make-up of the electronic states", "method": {"name": "r²SCAN, with Löwdin's projections of the states", "program": "our DFT code", "known_error": "In our tests on 61 crystals, our DFT code and VASP agreed within 0.05 eV on a centre and 1 point on a share nine times in ten, but another choice of orbitals often changes a share by 10 to 60% of itself, and typically moves a centre by 0.1 eV, or by 0.3 for an early metal's d and 0.7 for a metal's p."}, "notes": ["Our DFT code projects the states on free atoms' orbitals, made orthogonal by Löwdin's method, and our own script averages over energy, so counts and shares are approximate.", "A shell's centre is the mean energy of the middle 80% of its filled states, over all its element's atoms, and its marks are the means around their 10% and 90% points. Its count includes its share of the bonds, so a formally empty shell has one too.", "What a shell has below the lowest energy that is counted, as in the 2s bands of N, O and F, is left out, so its count can be short.", "Energies are from the valence-band top, and states are counted down to −12 eV, or −17 for Ba 5p. A shell may have gaps between its marks, so its centre is a mean and needn't be a level. Weight in a distant band can pull a mark far out, and the centre too.", "The shares of the highest filled and the lowest empty state are means over any states that are degenerate with them. Those within 0.3 eV can differ, since a flatter band nearby can outweigh that state.", "The rest of the states lies in shells that aren't named, such as most elements' outer s, or in no orbital, as between the atoms. Most metals' empty p shells aren't projected on, so their neighbours' counts and shares take in part of that weight.", "The empty d shells of Ba and Ca are projected on for the shares, and not for the counts.", "The d shells of Ba and Ca are wide enough to take in part of the neighbours' states, so their weight in the filled states can be too high.", "These states are calculated without spin–orbit coupling, which would split Ba 5p.", "The remaining notes are on the crystal's structure and ground state.", "The gap in r²SCAN is typically 20 to 30% too narrow, by our tests."], "values": {"filled_shells": {"Ba 5p": {"electrons_per_atom": 6.0, "centre_eV": -10.96, "lower_mark_eV": -11.6, "upper_mark_eV": -10.3}, "O 2p": {"electrons_per_atom": 5.4, "centre_eV": -1.19, "lower_mark_eV": -1.9, "upper_mark_eV": -0.5}}, "shares_within_0.3_eV_of_the_valence_band_top_percent": {"O 2p": 87, "Ba 5d": 4, "Ca 3d": 1, "the rest": 9}, "shares_within_0.3_eV_of_the_conduction_band_bottom_percent": {"Ba 5d": 82, "Ca 3d": 12, "O 2p": 4, "the rest": 2}, "shares_of_the_highest_filled_state_percent": {"O 2p": 90, "Ba 5d": 1, "the rest": 9}, "shares_of_the_lowest_empty_state_percent": {"Ba 5d": 83, "Ca 3d": 13, "O 2p": 4, "the rest": 1}}, "structure": {"cell": {"a": 5.317, "b": 7.775, "c": 7.768}, "sites": [["Ba", "2a", 0, 0, 0], ["Ba", "4e", 0.5, 0.2499, 0.246], ["Ca", "2a", 0, 0, 0.4725], ["O", "2b", 0.5, 0, 0.5049], ["O", "2b", 0.5, 0, 0.9955], ["O", "4d", 0, 0.2205, 0.2879]], "relaxed_in": "r²SCAN", "starting_structure": "a calculated one from the Open Quantum Materials Database"}, "ground_state": {"method": "r²SCAN", "program": "our DFT code", "energy_above_hull_meV_per_atom": 103, "magnetic_order": "none"}, "notes_on_the_results": {"notes": ["The highest energy at which Ba 5p holds most of the states is −10.48 eV, and the next band begins 7.85 eV above that."]}, "run_times": {"this_property": ["Our DFT code, r²SCAN single point with density of states, 2 runs (8 atoms, 5×5×5 k-mesh, 1,100-point k-mesh for the density of states): 16 to 18 s each on 16 vCPUs (AMD EPYC).", "Of these, the runs added for the analysis of the shells (methods run: r²SCAN) used 4.3 vCPU-minutes.", "Of these, the runs added for the analysis of the band edges (methods run: r²SCAN) used 4.8 vCPU-minutes.", "A calculation may also rest on runs that weren't added for it."]}}